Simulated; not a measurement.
{"formula": "NaPbF5", "space_group": "C2/c", "property": "orbital make-up of the electronic states", "method": {"name": "r²SCAN, with Löwdin's projections of the states", "program": "our DFT code", "known_error": "In our tests on 61 crystals, our DFT code and VASP agreed within 0.05 eV on a centre and 1 point on a share nine times in ten, but another choice of orbitals often changes a share by 10 to 60% of itself, and typically moves a centre by 0.1 eV, or by 0.3 for an early metal's d and 0.7 for a metal's p."}, "notes": ["Our DFT code projects the states on free atoms' orbitals, made orthogonal by Löwdin's method, and our own script averages over energy, so counts and shares are approximate.", "A shell's centre is the mean energy of the middle 80% of its filled states, over all its element's atoms, and its marks are the means around their 10% and 90% points. Its count includes its share of the bonds, so a formally empty shell has one too.", "What a shell has below the lowest energy that is counted, as in the 2s bands of N, O and F, is left out, so its count can be short.", "Energies are from the valence-band top, and states are counted down to −12 eV, or −17 for Pb 6s. A shell may have gaps between its marks, so its centre is a mean and needn't be a level. Weight in a distant band can pull a mark far out, and the centre too.", "The shares of the highest filled and the lowest empty state are means over any states that are degenerate with them. Those within 0.3 eV can differ, since a flatter band nearby can outweigh that state.", "The rest of the states lies in shells that aren't named, such as most elements' outer s, or in no orbital, as between the atoms. Most metals' empty p shells aren't projected on, so their neighbours' counts and shares take in part of that weight.", "These states are calculated without spin–orbit coupling, which would split Pb 6p.", "The remaining notes are on the crystal's structure and ground state.", "The gap of a halide in r²SCAN is typically 25 to 35% too narrow, by our tests."], "structure": {"cell": {"a": 9.392, "b": 6.693, "c": 8.294, "beta": 116.49}, "sites": [["Na", "4e", 0, 0.4736, 0.25], ["Pb", "4a", 0, 0, 0], ["F", "4e", 0, 0.1001, 0.25], ["F", "8f", 0.0336, 0.2952, 0.9663], ["F", "8f", 0.2374, 0.0485, 0.6326]], "relaxed_in": "r²SCAN", "starting_structure": "a calculated one from the Alexandria database"}, "values": {"filled_shells": {"Pb 6s": {"electrons_per_atom": 0.8, "centre_eV": -5.84, "lower_mark_eV": -6.3, "upper_mark_eV": -4.7}, "Pb 6p": {"electrons_per_atom": 0.6, "centre_eV": -2.49, "lower_mark_eV": -3.6, "upper_mark_eV": -1.1}, "F 2p": {"electrons_per_atom": 5.6, "centre_eV": -1.11, "lower_mark_eV": -3.0, "upper_mark_eV": -0.3}}, "shares_within_0.3_eV_of_the_valence_band_top_percent": {"F 2p": 98, "the rest": 2}, "shares_within_0.3_eV_of_the_conduction_band_bottom_percent": {"Pb 6s": 41, "F 2p": 38, "the rest": 20}, "shares_of_the_highest_filled_state_percent": {"F 2p": 99, "the rest": 1}, "shares_of_the_lowest_empty_state_percent": {"Pb 6s": 39, "F 2p": 36, "the rest": 25}}, "ground_state": {"method": "r²SCAN", "program": "our DFT code", "energy_above_hull_meV_per_atom": 21, "magnetic_order": "none"}, "run_times": {"this_property": ["Our DFT code, r²SCAN single point with density of states (14 atoms, 5×5×5 k-mesh, 11×11×11 k-mesh for the density of states): 42 s on 16 vCPUs (Intel Xeon)."]}}